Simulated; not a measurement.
{"material": "Pnma PtSi(100) on Pnma TiB(001)", "family": "joints between two conductors", "design": {"substrate": "TiB", "film": "PtSi", "fit": 1}, "method": "One abrupt interface between two stoichiometric slabs in vacuum, at 0 K, with the film strained to the substrate. Indices are on the axes of each space group's standard setting. Each crystal was relaxed beforehand in r²SCAN+rVV10 in VASP. The learned potential PET-MAD ranked its faces and endings, and with D3 chose the arrangement, and but for magnetic metals and some other magnets set the film's thinning and inner displacements and each slab's far face, which DFT holds as they are. r²SCAN+rVV10 in our DFT code (PAW, 480 eV, dipole correction) relaxed up to 6 Å on each side of the interface, and the same atoms of each slab alone, for up to three pairs of endings. The values are those of the pair with the highest work of separation less the cost of its two cuts, which is the potential's less what the bare slabs gain in DFT.", "check_against_measurements": {"summary": "The works were compared with published values for 30 pairs. The 6 pairs of solid elements, whose values rest on estimated surface energies, were 0.27 J/m² off (root mean square), but the 24 of a metal on a carbide, nitride or boride, mostly measured as liquid drops and then raised by 28% (the median by which the solid metals' calculated surface energies exceed their liquids' measured surface tensions), were 1.3 J/m² too high on average, and their differences hardly beat predicting none (1.15 against 1.26 J/m²). The work functions of 41 faces, nearly all of elements, were 0.31 eV off, and 0.11 eV too low on average. Works between other compounds, and the distance, are unchecked. About a fifth of the library was added after this comparison: most of its magnets, ordered alloys and semimetals, every crystal of over 24 atoms, and those with Pr, Nd or a noble gas.", "properties": {"work of separation": {"bar": "missed, with an error in a change of 1.18 J/m², against a bar of 0.45 and 1.44 for predicting no change", "least_change_taken_as_resolved": "1.45 J/m²"}, "contact potential": {"bar": "missed, with an error in a change of 0.41 eV, against a bar of 0.30 and 0.82 for predicting no change", "least_change_taken_as_resolved": "0.45 eV"}}}, "warnings": ["Nothing tests how far the two crystals would react in time, or whether this interface could be grown. Other faces, endings or oxygen contents can give very different values."], "caution": "Some of these results are doubtful; see the notes after them.", "substrate": {"formula": "TiB", "space_group": "Pnma", "lattice_lengths_A": [6.101, 3.047, 4.554], "face": "(001)", "cells_in_the_ending": 1, "outer_planes_before_relaxing": "TiB, TiB at 1.1 Å, TiB at 2.3 Å", "on_the_relaxed_bare_face": "each element's outermost atom lies at a depth of 0.0 Å for Ti and 0.3 Å for B", "bare_work_function_eV": 3.8}, "film": {"formula": "PtSi", "space_group": "Pnma", "lattice_lengths_A": [5.611, 3.606, 5.932], "face": "(100)", "cells_in_the_ending": 1, "outer_planes_before_relaxing": "Si, Pt₂ at 1.0 Å, Si at 2.0 Å, Si at 2.8 Å", "on_the_relaxed_bare_face": "each element's outermost atom lies at a depth of 0.0 Å for Si and 1.0 Å for Pt", "note": "The lattice lengths are the unstrained crystal's, and the bare levels the strained film's.", "bare_work_function_eV": 5.01}, "fit": "5 cells of PtSi(100) on 6 of TiB(001), with [001] along [010], in 111.5 Å² and 244 atoms; the film is strained by +2.7% and +1.5% in the plane and −2.0% along its normal", "values": {"work_of_separation_J_per_m2": 3.79, "shortest_distance_across_A": 1.94, "contact_potential_eV": 1.2}, "standard_errors": {}, "definitions": {"work_of_separation_J_per_m2": "The energy to part the interface into two relaxed slabs, with the film still strained.", "shortest_distance_across_A": "The shortest distance between an atom of the substrate and one of the film.", "contact_potential_eV": "The film's work function less the substrate's, on the bare faces that join."}, "search": ["the learned potential PET-MAD, with D3's dispersion, relaxed 48 placings of 3 pairs of endings, and has a work of separation of 4.01 J/m² for this one", "TiB ends, before relaxing and in one cell of its face, in TiB, TiB at 1.1 Å, TiB at 2.3 Å", "PtSi ends, before relaxing and in one cell of its face, in Si, Pt₂ at 1.0 Å, Si at 2.0 Å, Si at 2.8 Å"], "other_endings": ["in the same DFT with TiB ending in TiB, TiB at 1.3 Å, TiB at 2.3 Å, which ranks 0.28 J/m² behind: contact potential +1.41 eV and work of separation 3.44 J/m², with a bare work function of 3.59 eV for TiB and Si–B nearest across (its joined cell's furthest atom, of Si, moved 1.42 Å; less sure, for a rearranged joined cell and a rearranged bare slab)", "in the same DFT with TiB ending in B, TiB at 1.0 Å, TiB at 2.2 Å, which ranks 0.83 J/m² behind: contact potential +0.94 eV and work of separation 3.17 J/m², with a bare work function of 4.06 eV for TiB and Si–B nearest across (its joined cell's furthest atom, of Si, moved 0.93 Å; less sure, for a rearranged bare slab)"], "bonding": "shortest distance across 1.94 Å (Si–B, the film's atom first); contacts within 1.17 times their covalent radii and 0.7 Å of both atoms' shortest: Si–B 3.6 per nm² at 1.94–2.19 Å, Pt–B 5.4 per nm² at 2.21–2.38 Å, Si–Ti 12.6 per nm² at 2.37–3.14 Å, Pt–Ti 12.6 per nm² at 2.56–3.22 Å", "structure": {"cell_A": [[6.094, 0.0, 0.0], [0.0, 18.302, 0.0], [0.0, 0.0, 40.32]], "symbols": "Ti B B Ti Ti B B Ti Ti B B Ti Ti B B Ti Ti B B Ti Ti B B Ti Ti B B Ti Ti B B Ti Ti B B Ti Ti B B Ti Ti B B Ti Ti B B Ti Ti B B Ti Ti B B Ti Ti B B Ti Ti B B Ti Ti B B Ti Ti B B Ti Ti B B Ti Ti B B Ti Ti B B Ti Ti B B Ti Ti B B Ti Ti B B Ti Ti B B Ti Ti B B Ti Ti B B Ti Ti B B Ti Ti B B Ti Ti B B Ti Ti B B Ti Ti B B Ti Ti B B Ti Ti B B Ti Ti B B Ti Ti B B Ti Si Pt Pt Si Si Pt Pt Si Si Pt Pt Si Si Pt Pt Si Si Pt Pt Si Si Pt Pt Si Si Pt Pt Si Si Pt Pt Si Si Pt Pt Si Si Pt Pt Si Si Pt Pt Si Si Pt Pt Si Si Pt Pt Si Si Pt Pt Si Si Pt Pt Si Si Pt Pt Si Si Pt Pt Si Si Pt Pt Si Si Pt Pt Si Si Pt Pt Si Si Pt Pt Si Si Pt Pt Si Si Pt Pt Si Si Pt Pt Si Si Pt Pt Si", "substrate_atoms": 144, "positions_from_the_learned_potential_A": [[2.28, 4.27, 6.96], [0.76, 5.84, 7.24], [2.28, 0.2, 7.91], [0.76, 1.95, 8.07], [0.76, 4.99, 9.28], [2.28, 3.22, 9.33], [0.76, 2.86, 10.24], [2.29, 1.08, 10.35], [2.29, 4.13, 11.51], [0.76, 5.92, 11.62], [2.29, 0.18, 12.52], [0.76, 1.97, 12.62], [0.76, 5.02, 13.79], [2.29, 3.23, 13.89], [0.76, 2.88, 14.8], [2.28, 1.08, 14.89], [2.29, 4.15, 16.09], [0.77, 5.92, 16.26], [2.27, 0.16, 17.07], [0.77, 1.93, 17.15], [0.78, 5.06, 18.53], [2.29, 3.22, 18.38], [0.78, 2.86, 19.21], [2.27, 1.09, 19.42], [2.28, 10.37, 6.96], [0.76, 11.94, 7.24], [2.28, 6.3, 7.91], [0.76, 8.05, 8.07], [0.76, 11.09, 9.28], [2.28, 9.32, 9.33], [0.76, 8.96, 10.24], [2.29, 7.18, 10.35], [2.29, 10.23, 11.51], [0.76, 12.02, 11.62], [2.29, 6.28, 12.52], [0.76, 8.07, 12.62], [0.76, 11.12, 13.79], [2.29, 9.33, 13.89], [0.76, 8.96, 14.79], [2.29, 7.19, 14.94], [2.29, 10.24, 16.04], [0.76, 12.02, 16.1], [2.29, 6.29, 17.16], [0.8, 8.1, 17.19], [0.75, 11.19, 18.26], [2.31, 9.43, 18.38], [0.82, 9.17, 19.22], [2.26, 7.34, 19.53], [2.28, 16.47, 6.96], [0.76, 18.04, 7.24], [2.28, 12.4, 7.91], [0.76, 14.15, 8.07], [0.76, 17.2, 9.28], [2.28, 15.42, 9.33], [0.76, 15.06, 10.24], [2.29, 13.28, 10.35], [2.29, 16.33, 11.51], [0.76, 18.12, 11.62], [2.29, 12.39, 12.52], [0.76, 14.17, 12.62], [0.76, 17.22, 13.79], [2.29, 15.44, 13.89], [0.76, 15.07, 14.78], [2.28, 13.29, 14.87], [2.27, 16.32, 16.05], [0.76, 18.09, 16.16], [2.28, 12.4, 17.01], [0.74, 14.13, 17.14], [0.72, 17.2, 18.38], [2.27, 15.37, 18.31], [0.77, 15.01, 19.24], [2.29, 13.28, 19.32], [5.33, 4.27, 6.96], [3.81, 5.84, 7.24], [5.33, 0.2, 7.91], [3.81, 1.95, 8.07], [3.81, 4.99, 9.28], [5.33, 3.22, 9.33], [3.81, 2.86, 10.24], [5.33, 1.08, 10.35], [5.33, 4.13, 11.51], [3.81, 5.92, 11.62], [5.33, 0.18, 12.52], [3.81, 1.97, 12.62], [3.81, 5.02, 13.79], [5.33, 3.23, 13.89], [3.81, 2.88, 14.8], [5.34, 1.08, 14.89], [5.35, 4.16, 16.08], [3.82, 5.92, 16.24], [5.33, 0.16, 17.06], [3.81, 1.94, 17.09], [3.81, 5.05, 18.47], [5.37, 3.25, 18.31], [3.84, 2.83, 19.03], [5.34, 1.16, 19.45], [5.33, 10.37, 6.96], [3.81, 11.94, 7.24], [5.33, 6.3, 7.91], [3.81, 8.05, 8.07], [3.81, 11.09, 9.28], [5.33, 9.32, 9.33], [3.81, 8.96, 10.24], [5.33, 7.18, 10.35], [5.33, 10.23, 11.51], [3.81, 12.02, 11.62], [5.33, 6.28, 12.52], [3.81, 8.07, 12.62], [3.81, 11.12, 13.79], [5.33, 9.33, 13.89], [3.81, 8.96, 14.79], [5.34, 7.19, 14.93], [5.33, 10.24, 16.04], [3.81, 12.02, 16.1], [5.35, 6.3, 17.15], [3.81, 8.09, 17.19], [3.79, 11.2, 18.24], [5.35, 9.44, 18.33], [3.8, 9.12, 19.25], [5.41, 7.45, 19.35], [5.33, 16.47, 6.96], [3.81, 18.04, 7.24], [5.33, 12.4, 7.91], [3.81, 14.15, 8.07], [3.81, 17.2, 9.28], [5.33, 15.42, 9.33], [3.81, 15.06, 10.24], [5.33, 13.28, 10.35], [5.33, 16.33, 11.51], [3.81, 18.12, 11.62], [5.33, 12.39, 12.52], [3.81, 14.17, 12.62], [3.81, 17.22, 13.79], [5.33, 15.44, 13.89], [3.81, 15.06, 14.78], [5.33, 13.29, 14.86], [5.34, 16.32, 16.05], [3.8, 18.1, 16.13], [5.33, 12.39, 17.0], [3.83, 14.14, 17.11], [3.79, 17.17, 18.23], [5.35, 15.39, 18.48], [3.82, 14.98, 19.17], [5.35, 13.25, 19.5], [5.69, 1.06, 33.36], [0.9, 17.53, 32.55], [3.44, 1.06, 32.46], [4.69, 17.53, 31.62], [1.6, 1.05, 30.87], [0.22, 17.52, 29.76], [3.92, 1.05, 29.69], [2.56, 17.53, 28.82], [5.66, 1.05, 28.01], [0.91, 17.53, 27.03], [3.31, 1.06, 26.99], [4.66, 17.54, 26.0], [1.61, 0.99, 25.25], [0.28, 17.5, 24.27], [3.93, 1.17, 24.43], [2.49, 17.23, 22.86], [5.45, 1.09, 22.61], [0.44, 17.67, 21.46], [3.1, 1.06, 21.85], [4.28, 17.56, 20.67], [5.69, 15.7, 33.36], [0.9, 13.87, 32.55], [3.44, 15.7, 32.46], [4.69, 13.87, 31.62], [1.6, 15.69, 30.87], [0.22, 13.86, 29.76], [3.92, 15.69, 29.69], [2.56, 13.87, 28.82], [5.66, 15.69, 28.01], [0.91, 13.87, 27.03], [3.31, 15.7, 26.99], [4.66, 13.88, 26.0], [1.66, 15.75, 25.24], [0.28, 13.97, 24.31], [3.93, 15.76, 24.22], [2.66, 13.83, 23.47], [5.63, 15.53, 22.38], [1.13, 13.83, 21.63], [2.39, 16.15, 20.43], [3.8, 14.47, 21.25], [5.69, 12.04, 33.36], [0.9, 10.21, 32.55], [3.44, 12.04, 32.46], [4.69, 10.21, 31.62], [1.6, 12.03, 30.87], [0.22, 10.2, 29.76], [3.92, 12.03, 29.69], [2.56, 10.21, 28.82], [5.66, 12.03, 28.01], [0.91, 10.21, 27.03], [3.31, 12.04, 26.99], [4.66, 10.22, 26.0], [1.66, 12.08, 25.25], [0.37, 10.32, 24.18], [4.06, 12.03, 24.23], [2.71, 10.27, 23.13], [5.84, 12.04, 22.41], [1.05, 10.03, 21.32], [3.55, 12.04, 21.42], [5.08, 10.49, 20.27], [5.69, 8.38, 33.36], [0.9, 6.55, 32.55], [3.44, 8.38, 32.46], [4.69, 6.55, 31.62], [1.6, 8.37, 30.87], [0.22, 6.54, 29.76], [3.92, 8.37, 29.69], [2.56, 6.55, 28.82], [5.66, 8.37, 28.01], [0.91, 6.55, 27.03], [3.31, 8.38, 26.99], [4.66, 6.56, 26.0], [1.66, 8.46, 25.23], [0.31, 6.67, 24.3], [3.99, 8.46, 24.23], [2.56, 6.72, 23.05], [5.8, 8.4, 22.49], [0.55, 6.38, 21.52], [3.62, 8.59, 21.46], [4.3, 6.15, 20.94], [5.69, 4.72, 33.36], [0.9, 2.89, 32.55], [3.44, 4.72, 32.46], [4.69, 2.89, 31.62], [1.6, 4.71, 30.87], [0.22, 2.88, 29.76], [3.92, 4.71, 29.69], [2.56, 2.89, 28.82], [5.66, 4.71, 28.01], [0.91, 2.89, 27.03], [3.31, 4.72, 26.99], [4.66, 2.9, 26.0], [1.58, 4.76, 25.29], [0.28, 2.85, 24.3], [3.87, 4.84, 24.26], [2.51, 2.94, 23.33], [5.68, 4.62, 22.73], [0.54, 2.81, 21.42], [2.7, 4.68, 21.6], [4.24, 3.04, 20.92]], "relaxed_positions_A": [[2.28, 4.27, 6.96], [0.76, 5.84, 7.24], [2.28, 0.2, 7.91], [0.76, 1.95, 8.07], [0.76, 4.99, 9.28], [2.28, 3.22, 9.33], [0.76, 2.86, 10.24], [2.29, 1.08, 10.35], [2.29, 4.13, 11.51], [0.76, 5.92, 11.62], [2.29, 0.18, 12.52], [0.76, 1.97, 12.62], [0.76, 5.02, 13.79], [2.29, 3.23, 13.89], [0.76, 2.87, 14.8], [2.28, 1.08, 14.88], [2.28, 4.15, 16.09], [0.77, 5.93, 16.28], [2.28, 0.14, 17.07], [0.78, 1.93, 17.14], [0.74, 5.04, 18.54], [2.29, 3.2, 18.35], [0.79, 2.86, 19.21], [2.27, 1.1, 19.45], [2.28, 10.37, 6.96], [0.76, 11.94, 7.24], [2.28, 6.3, 7.91], [0.76, 8.05, 8.07], [0.76, 11.09, 9.28], [2.28, 9.32, 9.33], [0.76, 8.96, 10.24], [2.29, 7.18, 10.35], [2.29, 10.23, 11.51], [0.76, 12.02, 11.62], [2.29, 6.28, 12.52], [0.76, 8.07, 12.62], [0.76, 11.12, 13.79], [2.29, 9.33, 13.89], [0.76, 8.96, 14.8], [2.28, 7.19, 14.94], [2.29, 10.24, 16.05], [0.76, 12.03, 16.12], [2.29, 6.29, 17.17], [0.8, 8.1, 17.22], [0.74, 11.18, 18.27], [2.3, 9.43, 18.4], [0.8, 9.19, 19.28], [2.33, 7.33, 19.59], [2.28, 16.47, 6.96], [0.76, 18.04, 7.24], [2.28, 12.4, 7.91], [0.76, 14.15, 8.07], [0.76, 17.2, 9.28], [2.28, 15.42, 9.33], [0.76, 15.06, 10.24], [2.29, 13.28, 10.35], [2.29, 16.33, 11.51], [0.76, 18.12, 11.62], [2.29, 12.39, 12.52], [0.76, 14.17, 12.62], [0.76, 17.22, 13.79], [2.29, 15.44, 13.89], [0.76, 15.07, 14.79], [2.28, 13.29, 14.87], [2.28, 16.32, 16.06], [0.76, 18.09, 16.16], [2.27, 12.4, 17.03], [0.73, 14.14, 17.15], [0.7, 17.22, 18.38], [2.27, 15.39, 18.3], [0.77, 15.03, 19.26], [2.27, 13.3, 19.34], [5.33, 4.27, 6.96], [3.81, 5.84, 7.24], [5.33, 0.2, 7.91], [3.81, 1.95, 8.07], [3.81, 4.99, 9.28], [5.33, 3.22, 9.33], [3.81, 2.86, 10.24], [5.33, 1.08, 10.35], [5.33, 4.13, 11.51], [3.81, 5.92, 11.62], [5.33, 0.18, 12.52], [3.81, 1.97, 12.62], [3.81, 5.02, 13.79], [5.33, 3.23, 13.89], [3.81, 2.88, 14.79], [5.34, 1.08, 14.88], [5.35, 4.16, 16.07], [3.81, 5.93, 16.26], [5.33, 0.17, 17.07], [3.81, 1.93, 17.07], [3.83, 5.02, 18.44], [5.38, 3.23, 18.26], [3.84, 2.79, 18.98], [5.34, 1.17, 19.44], [5.33, 10.37, 6.96], [3.81, 11.94, 7.24], [5.33, 6.3, 7.91], [3.81, 8.05, 8.07], [3.81, 11.09, 9.28], [5.33, 9.32, 9.33], [3.81, 8.96, 10.24], [5.33, 7.18, 10.35], [5.33, 10.23, 11.51], [3.81, 12.02, 11.62], [5.33, 6.28, 12.52], [3.81, 8.07, 12.62], [3.81, 11.12, 13.79], [5.33, 9.33, 13.89], [3.81, 8.96, 14.79], [5.34, 7.19, 14.94], [5.32, 10.24, 16.06], [3.8, 12.03, 16.12], [5.35, 6.3, 17.15], [3.8, 8.08, 17.23], [3.79, 11.2, 18.26], [5.34, 9.44, 18.36], [3.79, 9.13, 19.27], [5.37, 7.5, 19.45], [5.33, 16.47, 6.96], [3.81, 18.04, 7.24], [5.33, 12.4, 7.91], [3.81, 14.15, 8.07], [3.81, 17.2, 9.28], [5.33, 15.42, 9.33], [3.81, 15.06, 10.24], [5.33, 13.28, 10.35], [5.33, 16.33, 11.51], [3.81, 18.12, 11.62], [5.33, 12.39, 12.52], [3.81, 14.17, 12.62], [3.81, 17.22, 13.79], [5.33, 15.44, 13.89], [3.81, 15.06, 14.78], [5.33, 13.29, 14.87], [5.33, 16.32, 16.05], [3.81, 18.1, 16.13], [5.32, 12.39, 17.01], [3.82, 14.15, 17.12], [3.81, 17.19, 18.24], [5.34, 15.39, 18.46], [3.82, 15.0, 19.18], [5.35, 13.27, 19.5], [5.7, 1.26, 33.36], [0.91, 17.73, 32.55], [3.45, 1.26, 32.45], [4.7, 17.73, 31.61], [1.61, 1.25, 30.86], [0.23, 17.72, 29.76], [3.93, 1.25, 29.68], [2.57, 17.73, 28.81], [5.67, 1.26, 28.01], [0.92, 17.74, 27.03], [3.32, 1.26, 26.99], [4.67, 17.75, 26.0], [1.67, 1.19, 25.21], [0.29, 17.72, 24.3], [4.0, 1.35, 24.43], [2.49, 17.39, 22.8], [5.51, 1.2, 22.58], [0.4, 17.71, 21.45], [3.14, 1.29, 21.85], [4.2, 17.68, 20.73], [5.7, 15.9, 33.36], [0.91, 14.07, 32.55], [3.45, 15.91, 32.45], [4.7, 14.07, 31.61], [1.61, 15.9, 30.86], [0.23, 14.06, 29.76], [3.93, 15.9, 29.68], [2.57, 14.07, 28.81], [5.67, 15.9, 28.01], [0.92, 14.08, 27.03], [3.32, 15.9, 26.99], [4.67, 14.09, 26.0], [1.66, 15.96, 25.22], [0.32, 14.14, 24.32], [3.97, 15.95, 24.25], [2.69, 14.03, 23.44], [5.56, 15.65, 22.38], [1.13, 14.0, 21.62], [2.39, 16.25, 20.41], [3.78, 14.5, 21.24], [5.7, 12.24, 33.36], [0.91, 10.41, 32.55], [3.45, 12.24, 32.45], [4.7, 10.41, 31.61], [1.61, 12.24, 30.86], [0.23, 10.4, 29.76], [3.93, 12.23, 29.68], [2.57, 10.41, 28.81], [5.67, 12.24, 28.01], [0.92, 10.42, 27.03], [3.32, 12.24, 26.99], [4.67, 10.43, 26.0], [1.65, 12.23, 25.25], [0.35, 10.43, 24.21], [4.08, 12.22, 24.22], [2.7, 10.45, 23.2], [5.83, 12.21, 22.38], [1.05, 10.33, 21.36], [3.54, 12.05, 21.4], [5.09, 10.53, 20.25], [5.7, 8.58, 33.36], [0.91, 6.75, 32.55], [3.45, 8.58, 32.45], [4.7, 6.75, 31.61], [1.61, 8.57, 30.86], [0.23, 6.74, 29.76], [3.93, 8.57, 29.68], [2.57, 6.75, 28.81], [5.67, 8.58, 28.01], [0.92, 6.76, 27.03], [3.32, 8.58, 26.99], [4.67, 6.77, 26.0], [1.68, 8.61, 25.21], [0.31, 6.8, 24.34], [4.02, 8.61, 24.23], [2.72, 6.88, 22.93], [5.77, 8.6, 22.41], [0.7, 6.64, 21.58], [3.59, 8.89, 21.47], [4.78, 5.56, 20.68], [5.7, 4.92, 33.36], [0.91, 3.09, 32.55], [3.45, 4.92, 32.45], [4.7, 3.09, 31.61], [1.61, 4.91, 30.86], [0.23, 3.08, 29.76], [3.93, 4.91, 29.68], [2.57, 3.09, 28.81], [5.67, 4.92, 28.01], [0.92, 3.1, 27.03], [3.32, 4.92, 26.99], [4.67, 3.11, 26.0], [1.64, 4.96, 25.26], [0.31, 3.07, 24.31], [3.97, 4.99, 24.24], [2.55, 3.14, 23.32], [5.86, 4.82, 22.75], [0.61, 2.89, 21.41], [2.73, 4.82, 21.54], [4.37, 3.2, 20.81]], "largest_force_eV_per_A": 0.054}, "notes_on_the_results": {"warnings": ["The joined cell has rearranged, moving an atom of Pt in PtSi by 1.5 Å, and another search could end elsewhere.", "Alone, the slab of PtSi has rearranged, moving an atom of Si by 1.6 Å. Its bare levels are that slab's, and the work is measured against it."]}, "run_times": ["structure search with the learned potential PET-MAD and D3 (244 atoms): 521 s on 16 vCPUs (Intel Xeon).", "r²SCAN+rVV10 relaxation of a slab in our DFT code, 7 runs (100 to 244 atoms): 410 to 3,286 s each on 16 vCPUs (Intel Xeon).", "r²SCAN+rVV10 single point of a slab in our DFT code, 3 runs (244 atoms): 292 to 380 s each on 60 vCPUs (AMD EPYC, Intel Xeon).", "r²SCAN+rVV10 single point of a slab in our DFT code, 4 runs (100 to 144 atoms): 138 to 265 s each on 16 vCPUs (Intel Xeon)."]}